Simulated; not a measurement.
{"formula": "KOH·4H2O", "space_group": "P2_1/c", "property": "surface energy and band edges", "of": {"face": "(1 1 -1)", "termination": "O, with KH3 at 0.15 Å beneath it as cut"}, "method": {"name": "r²SCAN+rVV10 on a slab, with HSE06 for the band edges that are marked so", "program": "dft", "known_error": "In our tests on ten faces, ionisation energies were on average 0.4 eV off in HSE06 and 0.8 in r²SCAN, and up to 1.1 and 1.7 too low (MgO), and seven faces' affinities 0.3 and 0.4 eV off on average, and up to 0.9 and 1.2; the surface energy is untested."}, "notes": ["The band edges are the crystal's own, and leave out the face's states in the gap.", "Layers, chains or molecules can stay where the learned potential left them, with forces under the limit, so the outer atoms' moves are unsure.", "The slab is bare and stoichiometric. A learned potential (PET-OMat) chose its cut and starting positions, from which r²SCAN+rVV10 relaxed it, with its middle held. A reconstruction may have been missed.", "The remaining notes are on the crystal's structure and ground state.", "The gap in r²SCAN+rVV10 is typically 20 to 30% too narrow, by our tests."], "caution": "Some of these results are doubtful; see the notes after them.", "values": {"surface_energy_J_per_m2": 0.29, "ionisation_energy_eV": 6.58, "electron_affinity_eV": 1.21, "ionisation_energy_hse06_eV": 7.41, "electron_affinity_hse06_eV": 0.75, "gap_at_face_eV": 5.25, "filled_surface_states_above_valence_top_eV": 0.12, "tensile_surface_stress_averaged_over_directions_N_per_m": 0.0, "outer_atoms_move_out_from_slab_middle_A": {"O": -0.15}}, "structure": {"cell": {"a": 6.83, "b": 10.943, "c": 7.088, "beta": 98.21}, "sites": [["K", "4e", 0.0836, 0.1566, 0.1485], ["O", "4e", 0.0506, 0.0775, 0.7773], ["O", "4e", 0.1575, 0.6633, 0.0562], ["O", "4e", 0.3415, 0.1836, 0.4778], ["O", "4e", 0.3735, 0.6353, 0.5143], ["O", "4e", 0.4301, -0.0008, 0.717], ["H", "4e", 0.0298, 0.6027, 0.8426], ["H", "4e", 0.1789, 0.0552, 0.7431], ["H", "4e", 0.2393, 0.7364, 0.0458], ["H", "4e", 0.2535, 0.5998, 0.1094], ["H", "4e", 0.3849, 0.12, 0.5757], ["H", "4e", 0.4471, 0.2451, 0.4866], ["H", "4e", 0.3928, 0.5871, 0.3983], ["H", "4e", 0.4388, 0.585, 0.6239], ["H", "4e", 0.4767, 0.0483, 0.344]], "relaxed_in": "r²SCAN+rVV10", "starting_structure": "a measured one from the Crystallography Open Database", "slab": {"atoms": 300, "thickness_A": 23.7, "surface_cell": {"a": 9.11, "b": 12.9, "gamma": 109.8}}}, "ground_state": {"method": "r²SCAN+rVV10", "program": "dft", "energy_above_hull_meV_per_atom": 0, "magnetic_order": "none"}, "notes_on_the_results": {"notes": ["Relaxing forms new O–H bonds of 0.96 Å in place of severed ones.", "It moves H atoms by up to 1.0 Å, so the values are of a face that has rearranged, and may no longer end as it was cut.", "The cut breaks 7.2 K–O (2.75 to 2.87 Å) and 1.8 O–H (1.00 Å) bonds per nm², besides 1.8 K–O (3.18 Å) contacts and 3.6 H···O (1.71 to 2.05 Å) hydrogen bonds, for the two new faces together.", "Another cut of this face gives 0.31 J/m².", "The remaining notes are on the crystal's structure and ground state.", "Its volume ends 6% smaller than in the measured structure from which it began. The calculation leaves out thermal and zero-point expansion."]}, "run_times": {"this_property": ["The learned potential PET-OMat, first guess at the structure, which DFT may not use (60 atoms): 19 s on 4 vCPUs (AMD EPYC).", "The learned potential PET-OMat, screening and relaxations of candidate slabs, 4 runs: from 4.6 min (at most 128 atoms, 1 face) to 23 min (at most 200 atoms, 7 faces) on 16 vCPUs, summing to 47 min.", "r²SCAN+rVV10 relaxation in a fixed cell, 9 runs (cell with vacuum): from 31 s (120 atoms, 6 k-points, 8 steps) to 2.4 min (300 atoms, 4 k-points, 8 steps) on 16 vCPUs (AMD EPYC), summing to 11 min.", "r²SCAN+rVV10 single point, 16 runs: from 6 s (60 atoms, 3×3×3 k-mesh) to 1.9 min (300 atoms, 6 k-points, cell with vacuum) on 16 vCPUs (AMD EPYC), summing to 8.1 min.", "r²SCAN+rVV10 single point with band energies, 6 runs: from 7 s (60 atoms, 12 k-points, bands at 1 k-point) to 3.0 min (300 atoms, 6 k-points, bands at 14 k-points, cell with vacuum) on 16 vCPUs (AMD EPYC), summing to 7.7 min.", "HSE06 single point with band energies (60 atoms, 12 k-points, bands at 1 k-point): 24 s on 16 vCPUs (AMD EPYC).", "HSE06 single point, 4 runs (cell with vacuum): from 16 s (60 atoms, 4 k-points) to 1.7 min (180 atoms, 2 k-points) on 16 vCPUs (AMD EPYC), summing to 4.8 min.", "Together these used 21 vCPU-hours.", "These runs were for 5 cuts of its faces together."]}}